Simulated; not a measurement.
{"formula": "Y2Ni2Sn", "space_group": "Immm", "property": "phonon-limited electrical resistivity", "method": {"name": "Harmonic phonons and their coupling to the electrons by linear response in PBEsol, with spin–orbit coupling, and then the Boltzmann equation, whose result our own script scales to the converged plasma energy", "program": "dft", "known_error": "In our tests on 16 heavy metals it gave 0.6 to 1.3 times the measured resistivities, and typically 0.85 times."}, "notes": ["The mesh of phonons stands for a supercell 12 Å wide. The electrons' smearing of 0.4 eV, with which the phonons were calculated, can hide a weak charge-density wave. For the sums over the Fermi surface, the phonons and their coupling were interpolated onto a much denser mesh.", "The resistivity that is given without an axis is the inverse of the conductivity's mean over directions, the mean free path is a mean too, and the plasma energy a root mean square.", "In our tests on 19 superconductors, which were without spin–orbit coupling, λ in PBEsol missed the value inferred from experiment by a factor of 1.4 on average.", "It's in PBEsol since we don't run r²SCAN's linear response with spin–orbit coupling."], "caution": "Some of these results are doubtful; see the notes after them.", "structure": {"cell": {"a": 4.267, "b": 5.592, "c": 8.314}, "sites": [["Y", "4i", 0, 0, 0.2972], ["Ni", "4g", 0, 0.2881, 0], ["Sn", "2b", 0, 0.5, 0.5]], "relaxed_in": "r²SCAN", "starting_structure": "a calculated one from the Materials Project"}, "values": {"resistivity_300K_microohm_cm": 36, "resistivity_by_axis_300K_microohm_cm": {"a": 29, "b": 50, "c": 33}, "resistivity_rise_300K_percent_per_K": 0.35, "resistivity_77K_microohm_cm": 6.5, "resistivity_of_8nm_wire_along_best_of_three_axes_300K_microohm_cm": 43, "current_weighted_mean_free_path_300K_nm": 4.8, "drude_lifetime_300K_fs": 11, "electronic_thermal_conductivity_by_wiedemann_franz_300K_W_per_m_K": 21, "plasma_energy_eV": 3.6, "plasma_energy_by_axis_eV": {"a": 3.9, "b": 3.0, "c": 3.8}, "root_mean_square_fermi_speed_1e6_m_per_s": 0.38, "states_of_both_spins_at_fermi_level_per_eV_per_atom": 0.66, "electron_phonon_coupling_lambda": 0.38, "transport_electron_phonon_coupling": 0.4, "phonon_energy_below_which_half_of_the_transport_coupling_lies_meV": 14, "phonon_energy_below_which_half_of_the_resistivity_at_77K_lies_meV": 12}, "ground_state": {"method": "r²SCAN", "program": "dft", "energy_above_hull_meV_per_atom": 19, "magnetic_order": "none"}, "notes_on_the_results": {"notes": ["The values aren't for the structure given, but for the one to which it relaxes again in PBEsol without spin–orbit coupling, where its volume is 2.8% smaller.", "In μΩ cm, the resistivity is 1207 times the transport coupling, λ_tr, over the square of the plasma energy in eV, times 0.97 for how fully 300 K excites the phonons, and times 0.97 for the rest: the current favours the states that scatter least, and the bands change within kT of the Fermi level. The rise with temperature and the value at 77 K are by Ziman's formula, which at 77 K lay 10 to 80% above the full Boltzmann equation in our tests.", "The wire is a square one along a, the best of three directions at right angles, whose walls scatter every electron diffusely. Wires in other directions may differ: in our two tests on cubic metals, they gave up to 7% more in NiAl, and about twice as much in ReO₃.", "The mean free path isn't scaled to the converged plasma energy, and its convergence with the mesh for the Fermi surface wasn't checked. With an eighth of the points on the mesh for the Fermi surface, the resistivity comes out within 1%, and the wire's differs by under 1%. The full mesh's density of states is within 3% of the converged one. The phonons' own mesh wasn't refined. At q = (0, 0.5, 0.5) and q = (0.5, 0, 0.5) in the reciprocal axes of the cell that is given, where a distortion would double the primitive cell, the phonons are merely interpolated, so an instability there could be missed."]}, "run_times": {"this_property": ["PBEsol single point, 2 runs (5 atoms): 4 s (96 k-points) and 9 s (864 k-points) on 4 vCPUs (AMD EPYC).", "PBEsol relaxation (5 atoms, 576 k-points, 6 steps): 13 s on 4 vCPUs (AMD EPYC).", "PBEsol+SOC DFPT electron–phonon coupling with its ground state, Boltzmann resistivity and Eliashberg equations (5 atoms, 432 k-points, 16-point q-mesh, 8,192-point fine k- and q-mesh): 5.0 h on 60 vCPUs (Intel Xeon).", "Together these used 303 vCPU-hours."]}}